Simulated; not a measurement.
{"formula": "MgRh2Al2", "space_group": "P4/mbm", "property": "relaxed structure and formation energy", "method": {"name": "r²SCAN", "program": "dft", "known_error": "On alloys and other crystals with few anions or none in our tests, it missed measured formation enthalpies by 0.05 eV per atom and volumes by 1.5% on average. Its competing phases and elements may have used any of our builds. Put on one zero, their energies agreed within 0.13 meV per atom in nine of ten, but about one magnetic run in fifty ended in another state."}, "notes": ["A learned potential took the relaxation's first steps, and DFT finished it. No distortion of lower symmetry was looked for, except any that an order of spins or orbitals brings, so the crystal may be unstable against one.", "The hull is built from a list of measured and predicted phases of these elements, in the same method. Most of those were relaxed by a learned potential and then loosely by DFT, which in a few left the potential's cell as it was.", "In our tests the cohesive energies of 22 transition metals missed by 0.4 eV per atom on average, and a compound carries its elements' errors in proportion.", "The states at the Fermi level are averaged over about 0.1 eV.", "The formation energy is relative to hcp Mg, fcc Rh and fcc Al.", "Our list of phases has no other structure of this formula, so none was compared."], "structure": {"cell": {"a": 7.134, "c": 2.926}, "sites": [["Mg", "2a", 0, 0, 0], ["Rh", "4g", 0.1523, 0.6523, 0], ["Al", "4h", 0.3571, 0.8571, 0.5]], "relaxed_in": "r²SCAN", "before_relaxation": {"source": "a calculated one from the Alexandria database", "space_group": "P4/mbm", "cell": {"a": 7.194, "c": 2.944}, "sites": [["Mg", "2a", 0, 0, 0], ["Rh", "4g", 0.1516, 0.6516, 0], ["Al", "4h", 0.3562, 0.8562, 0.5]]}}, "values": {"formation_energy_eV_per_atom": -0.857, "energy_above_hull_meV_per_atom": 76, "cohesive_energy_eV_per_atom": 4.81, "band_gap_eV": 0.0, "states_at_fermi_level_per_eV_per_atom": 0.28, "unenhanced_sommerfeld_coefficient_mJ_per_K2_per_mol_of_atoms": 0.66, "density_g_per_cm3": 6.34, "volume_Å3_per_atom": 14.89, "magnetic_order": "none", "dimensions_of_bonding": 3, "is_polar": false, "nearest_neighbours_Å": {"Rh–Al": 2.53, "Mg–Rh": 2.71}, "neighbours": {"Mg": "4 Rh at 2.71 Å, 2 Mg at 2.93 Å and 8 Al at 3.11 Å", "Rh": "6 Al (2 at 2.53 and 4 at 2.56 Å), 2 Mg at 2.71 Å and 3 Rh (2 at 2.93 and 1 at 3.07 Å)", "Al": "6 Rh (2 at 2.53 and 4 at 2.56 Å), 3 Al (1 at 2.88 and 2 at 2.93 Å) and 4 Mg at 3.11 Å"}, "lowest_mixture_of_other_formulas": [{"formula": "RhAl", "space_group": "Pm-3m", "share_of_atoms": 0.8, "formation_energy_eV_per_atom": -1.167, "structure_is_from": "the Materials Project"}, {"formula": "Mg", "share_of_atoms": 0.2}], "energy_above_that_mixture_meV_per_atom": 76}, "notes_on_the_results": {"notes": ["No lower state came from starting with parallel spins."]}, "run_times": {"relaxation_and_ground_state": ["The learned potential PET-MAD, first guess at the structure, which DFT may not use (10 atoms): 13 s on 4 vCPUs (AMD EPYC).", "r²SCAN single point, 5 runs (10 atoms): from 5 s (72 k-points, spin-polarised) to 14 s (216 k-points, spin-polarised, light settings) on 4 vCPUs, summing to 49 s.", "r²SCAN relaxation (10 atoms, 252 k-points, 5 steps): 25 s on 4 vCPUs (Intel Xeon).", "r²SCAN relaxation (10 atoms, 550 k-points, 4 steps): 7 s on 16 vCPUs (AMD EPYC).", "r²SCAN single point with band energies (10 atoms, 288 k-points, bands at 168 k-points): 6 s on 16 vCPUs (AMD EPYC).", "Together these used 9.3 vCPU-minutes."]}}